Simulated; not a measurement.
{"formula": "SrCrN2", "space_group": "P2_1/c", "property": "altermagnetism and spin splitting", "method": {"name": "r²SCAN", "program": "dft", "known_error": "Its classing of a given order agreed with a second analysis for all 137 antiferromagnets in our tests, so it is as sure as the calculated order and structure."}, "notes": ["In the calculated order, spins are opposed in all of the Cr–Cr pairs at 2.45 Å and in none at 3.31 Å. The real crystal's pattern can be another.", "The remaining notes are on the crystal's structure and ground state.", "r²SCAN can choose the wrong magnetic order, or give one to a crystal that really has none."], "caution": "The crystal's structure or ground state is in some doubt; see the notes after the results.", "values": {"is_altermagnet": false, "largest_spin_moment_within_a_sphere_μB": 1.14, "best_other_order_less_best_altermagnet_meV_per_magnetic_atom": -186}, "structure": {"cell": {"a": 6.003, "b": 7.542, "c": 5.708, "beta": 113.14}, "sites": [["Sr", "4e", 0.1633, 0.0817, 0.3193], ["Cr", "4e", 0.3937, 0.6388, 0.4145], ["N", "4e", 0.2938, 0.7043, 0.088], ["N", "4e", 0.2727, 0.0862, 0.9246]], "relaxed_in": "r²SCAN", "starting_structure": "a calculated one from the Materials Project"}, "ground_state": {"method": "r²SCAN", "program": "dft", "energy_above_hull_meV_per_atom": 82, "magnetic_order": "antiferromagnetic"}, "notes_on_the_results": {"notes": ["It isn't an altermagnet, since an inversion takes one spin's atoms to the other's, which makes the two spins' bands the same at every k-point. Of the orders that were searched, the best altermagnet lies 186 meV per Cr higher. That compares the best order of each sort on the structure and k-points of the search's rougher runs, and so leaves out what each gains by relaxing.", "The remaining notes are on the crystal's structure and ground state.", "Calculated moments can open a gap as narrow as this crystal's in one that is really a metal, as r²SCAN's do in TaSe₂, though a real gap may also be wider."]}}